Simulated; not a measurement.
{"what": "The passage of one Au atom through monolayer 1H-TaS₂ with one Ta vacancy.", "series": ["Metals through monolayer 1H-TaS₂ with one Ta vacancy (the metal changes)", "Au through openings in monolayer 1H-TaS₂ (the opening changes)", "Au through sheets with one metal vacancy (the sheet changes)"], "method": "Plane-wave PAW DFT in our DFT code, with a smooth cutoff about 420 eV, Gaussian smearing of 0.1 eV, a dipole correction and a search for lower electronic states at each minimum and top. Structures, and every value that names no other method, are from rev-vdW-DF2 on a shifted 2×2 k-mesh, at its own lattice constant. The values of r²SCAN+rVV10, RPBE are single points at those structures, and not their own minima or saddles. RPBE has no dispersion. In our tests r²SCAN+rVV10 made cells of this sheet magnetic with no guest, which is probably false and makes that method's values noisy. Each value under energies includes the change that rev-vdW-DF2 gave on a shifted 4×4 k-mesh. The periodic cell is neutral, with one guest, and the sheet free-standing, with no substrate, metal film or field. Energies are static, with no zero-point or thermal terms, and with collinear spin and no spin–orbit coupling.", "search": "The learned potential PET-MAD-S 1.6 proposed the structures: it dropped the atom on up to ten spots of each face (or of one, where they're alike) and put it at 16 random places in the sheet, all within 2.5 Å of the defect's middle, and relaxed 8 ways through, of which 1 had its minima relaxed in DFT. The minima and tops given here were then relaxed in rev-vdW-DF2, with every atom free and the cell fixed, the tops by a climbing elastic band. The atom was also dropped into the widest channel in rev-vdW-DF2 itself. The path is the lowest over all those hops, which may be joined through copies by symmetry. Hops that looked far lower than the highest weren't climbed. No path was tried on which the atom stays behind in place of one of the sheet's, so a lower route may exist.", "lab_check": "The barriers are unchecked, as we found no measured one for a metal's passage through a known opening. Against related measurements, mostly on supported sheets or bulk crystals, r²SCAN+rVV10 missed two of our marks. Taking a top under the free atom's energy plus 0.3 eV as passable, it gave 4 of 5 reported outcomes (3 of them inferred with DFT's help), but not the only one that was blocked, Au at bilayer silica. For K on graphene it gave a binding 46% (0.46 eV) stronger, and a height just over 7% lower, than those on graphite, against marks of 25% and 7%. It met our marks on 6 bond lengths in graphene's holes (1.2% off on average; 4 are EXAFS fits of N-doped carbon powders) and on adatoms' sites and magnetism (5 of 6 right, but not Co's site).", "known_errors": "The search can miss a lower path or minimum. A second one, with other random starts and twice the effort, moved 5 of 58 random cases' barriers by over 0.1 eV: one down by 0.4 eV (53%), and four up by 8 to 14%. Another learned potential led DFT to a barrier over 0.1 eV lower in 2 of 27 (by 4 to 5%), and to such a deeper minimum in 1 of 28 (by 7% of its binding). Cells about twice as large moved 10 barriers by 0.05 eV on average (1.5% of their mean, but 45% of the smallest), and their binding energies by up to 7%, though the cases that depend most on the k-mesh weren't among them. In 4 cases VASP, on the same structures, differed by up to 0.02 eV in the barrier (at most 8%) and up to 0.13 eV in the binding energy (29% of that one).", "definitions": "A minimum counts if the guest has pulled none of the sheet's atoms from its place and lies within 3.3 Å of the defect's axis, or else only where no other was found. A landing is the lowest such one that an atom dropped from that side relaxed into, which can lie within the sheet, or at which the proposed paths stopped at over 2.1 Å from the middle on that side, if the way from there has the same top. A barrier is the path's top over that landing, so it leaves out the energy to get away again afterwards. The binding energy is the free atom's and the empty sheet's, less that of the deepest minimum that counts, which needn't lie on the path. A height is over the sheet's middle plane, as that lies about the atom. The solid metal is fcc Au.", "empty_sheet": {"cell": "S32Ta15", "unstrained_lattice_constant_A": 3.325, "faces_are_alike": true, "widest_straight_channel_radius_to_the_nuclei_A": 1.86, "cell_moment_muB": {"rev-vdW-DF2": 0.0, "r²SCAN+rVV10": 0.96, "RPBE": 0.0}, "work_function_of_the_upper_face_eV": 5.86, "about": "This is the lowest form that was found from starts near the plain cut. One whose atoms have hopped to other sites could be lower.", "largest_move_as_the_opening_relaxed_A": 0.86}, "free_atom_moment_muB": {"rev-vdW-DF2": 1.0, "r²SCAN+rVV10": 1.0, "RPBE": 1.0}, "outcome": "A trap lies on the path, out of which the atom has to climb about 1.5 eV in rev-vdW-DF2, more than the barrier from above. In rev-vdW-DF2 the opening holds the atom 2.9 eV more tightly than the perfect sheet does, so getting away costs more than passing.", "energies": {"barrier_from_above_eV": {"rev-vdW-DF2": 0.24, "r²SCAN+rVV10": 0.22, "RPBE": 0.41}, "binding_energy_eV": {"rev-vdW-DF2": 4.68, "r²SCAN+rVV10": 5.17, "RPBE": 3.68}, "top_over_the_free_atom_eV": {"rev-vdW-DF2": -3.23, "r²SCAN+rVV10": -3.62, "RPBE": -2.24}, "top_over_the_deepest_minimum_eV": {"rev-vdW-DF2": 1.45, "r²SCAN+rVV10": 1.55, "RPBE": 1.44}, "deepest_minimum_over_the_solid_metal_eV": {"rev-vdW-DF2": -1.32}, "top_over_the_solid_metal_eV": {"rev-vdW-DF2": 0.13}, "deepest_minimum_over_an_adatom_on_the_perfect_sheet_eV": {"rev-vdW-DF2": -2.91, "r²SCAN+rVV10": -3.47, "RPBE": -2.75}, "top_over_an_adatom_on_the_perfect_sheet_eV": {"rev-vdW-DF2": -1.46, "r²SCAN+rVV10": -1.92, "RPBE": -1.31}}, "agreement": {"barrier_from_above": "The 3 functionals span 0.19 eV (79% of rev-vdW-DF2's value), and agree on the sign.", "binding_energy": "The 3 functionals span 1.49 eV (32% of rev-vdW-DF2's value), and agree on the sign.", "top_over_the_free_atom": "The 3 functionals span 1.38 eV (43% of rev-vdW-DF2's value), and agree on the sign."}, "landing_from_above": {"height_A": 1.91, "nearest_neighbours_A": {"S": [2.29, 2.29], "Ta": [3.22, 3.22]}, "guest_hirshfeld_moment_muB": 0.0, "guest_bader_charge_e": 0.08, "sheet_bonds_opened": ["S–S from 2.13 to 3.47 Å"], "largest_move_of_a_sheet_atom_A": 1.54, "cell_moment_muB": {"rev-vdW-DF2": 0.0, "r²SCAN+rVV10": 0.17, "RPBE": 0.0}, "work_function_of_the_upper_face_eV": 5.95}, "deepest_minimum": {"height_A": 0.23, "nearest_neighbours_A": {"S": [2.41, 2.41, 2.44, 2.44], "Ta": [3.0, 3.0]}, "guest_hirshfeld_moment_muB": 0.0, "guest_bader_charge_e": 0.17, "sheet_bonds_opened": ["S–S from 2.12 to 3.34 Å", "S–S from 2.13 to 3.15 Å"], "largest_move_of_a_sheet_atom_A": 1.26, "cell_moment_muB": {"rev-vdW-DF2": 0.0, "r²SCAN+rVV10": 0.62, "RPBE": 0.39}, "work_function_of_the_upper_face_eV": 6.0}, "top_of_the_path": {"height_A": 1.03, "nearest_neighbours_A": {"S": [2.36, 2.37, 2.43], "Ta": [2.96, 3.08]}, "guest_hirshfeld_moment_muB": 0.0, "guest_bader_charge_e": 0.05, "sheet_bonds_opened": ["S–S from 2.13 to 3.43 Å"], "largest_move_of_a_sheet_atom_A": 1.51, "cell_moment_muB": {"rev-vdW-DF2": 0.0, "r²SCAN+rVV10": 0.64, "RPBE": 0.0}, "work_function_of_the_upper_face_eV": 5.89, "energy_of_bending_the_sheet_alone_eV": 0.61}, "path": {"about": "From above to below, in rev-vdW-DF2, without the finer mesh. Energies count from the landing from above, and the images' include the smearing's entropy.", "steps": [{"minimum_eV": 0.0, "height_A": 1.91, "nearest_neighbours_A": {"S": [2.29, 2.29], "Ta": [3.22, 3.22]}}, {"hop": "climbed", "top_eV": 0.24, "images_height_A": [1.91, 1.7, 1.03, 0.27, 0.06, 0.23], "images_eV": [0.0, 0.07, 0.22, -0.55, -0.59, -1.23], "images_cell_moment_muB": [0, 0, 0, 0, 0, 0]}, {"minimum_eV": -1.21, "height_A": 0.23, "nearest_neighbours_A": {"S": [2.41, 2.41, 2.44, 2.44], "Ta": [3.0, 3.0]}}, {"hop": "climbed", "top_eV": -0.83, "images_height_A": [0.23, -0.0, -0.01, 0.0, -0.23], "images_eV": [-1.23, -1.17, -0.85, -1.18, -1.23], "images_cell_moment_muB": [0, 0, 0, 0, 0]}, {"minimum_eV": -1.21, "height_A": -0.23, "nearest_neighbours_A": {"S": [2.41, 2.41, 2.44, 2.44], "Ta": [3.0, 3.0]}}, {"hop": "a copy of another by symmetry", "top_eV": 0.24, "images_height_A": [-0.23, -0.06, -0.27, -1.03, -1.7, -1.91], "images_eV": [-1.23, -0.59, -0.55, 0.22, 0.07, 0.0], "images_cell_moment_muB": [0, 0, 0, 0, 0, 0]}, {"minimum_eV": 0.0, "height_A": -1.91, "nearest_neighbours_A": {"S": [2.29, 2.29], "Ta": [3.22, 3.22]}}], "crosses_this_far_from_the_axis_A": 0.5}, "structures": {"about": "Cartesian positions in Å, from rev-vdW-DF2, of the guest and of 24 of the sheet's atoms about its way.", "cell": [[13.302, 0.0, 0.0], [-6.651, 11.52, 0.0], [0.0, 0.0, 17.0]], "empty": ["S 1.64 -0.95 1.35", "S 1.39 -0.86 -0.76", "Ta -1.85 3.03 -0.14", "S -0.05 1.65 0.78", "S 0.00 1.89 -1.33", "S -1.63 4.79 1.53", "S -1.68 4.91 -1.66", "Ta 1.71 -3.12 0.14", "Ta 3.54 0.04 0.10", "Ta 1.81 3.04 -0.10", "S 3.31 1.97 1.58", "S 3.36 1.88 -1.58", "S 1.63 4.79 1.55", "S 1.67 4.87 -1.66", "S -4.95 -0.94 1.52", "S -5.04 -0.95 -1.57", "Ta -3.27 -0.07 -0.10", "S -1.78 -1.04 1.64", "S -1.80 -1.02 -1.65", "S -3.28 1.90 1.48", "S -3.36 1.91 -1.67", "Ta -1.69 -2.81 0.10", "S -0.03 -3.86 1.66", "S 0.01 -3.79 -1.48"], "landing_from_above": ["Au -0.60 0.35 1.97", "S 1.28 -0.74 0.40", "S 1.76 -1.02 -1.68", "Ta -1.48 2.90 0.21", "S 0.14 2.51 2.05", "S 0.01 1.91 -1.37", "S -1.71 4.94 1.62", "S -1.67 4.73 -1.45", "Ta 1.66 -3.08 -0.25", "Ta 3.50 0.10 -0.25", "Ta 1.60 2.95 0.01", "S 3.29 1.84 1.48", "S 3.31 2.01 -1.67", "S 1.75 4.87 1.58", "S 1.68 4.81 -1.57", "S -5.14 -0.98 1.62", "S -4.93 -0.92 -1.45", "Ta -3.26 -0.17 0.21", "S -2.10 -1.38 2.05", "S -1.65 -0.96 -1.37", "S -3.32 1.92 1.70", "S -3.21 1.85 -1.32", "Ta -1.76 -2.86 0.02", "S 0.05 -3.77 1.48", "S -0.09 -3.87 -1.67"], "deepest_minimum": ["Au -0.39 0.23 0.28", "S 1.69 -0.97 1.46", "S 1.91 -1.10 -1.87", "Ta -1.68 2.94 0.10", "S 0.02 2.12 1.72", "S 0.03 1.92 -1.42", "S -1.69 4.86 1.63", "S -1.65 4.75 -1.56", "Ta 1.72 -2.80 -0.16", "Ta 3.28 -0.10 -0.16", "Ta 1.71 2.93 0.05", "S 3.32 1.84 1.51", "S 3.29 1.93 -1.59", "S 1.66 4.85 1.59", "S 1.65 4.82 -1.54", "S -5.05 -0.97 1.63", "S -4.94 -0.95 -1.56", "Ta -3.38 -0.01 0.10", "S -1.82 -1.07 1.72", "S -1.65 -0.99 -1.42", "S -3.36 1.94 1.63", "S -3.29 1.90 -1.47", "Ta -1.68 -2.95 0.05", "S 0.06 -3.79 1.51", "S -0.03 -3.81 -1.59"], "top_of_the_path": ["Au -0.40 0.37 1.13", "S 1.62 -0.95 0.93", "S 1.61 -0.94 -1.23", "Ta -1.58 2.92 0.18", "S 0.05 2.52 2.02", "S -0.02 1.91 -1.36", "S -1.72 4.93 1.60", "S -1.67 4.75 -1.49", "Ta 1.68 -3.16 -0.16", "Ta 3.56 0.12 -0.11", "Ta 1.57 2.92 0.09", "S 3.34 1.90 1.57", "S 3.27 1.98 -1.59", "S 1.73 4.89 1.59", "S 1.67 4.77 -1.54", "S -5.07 -0.96 1.55", "S -4.98 -0.93 -1.53", "Ta -3.27 -0.11 0.08", "S -2.00 -1.22 1.82", "S -1.73 -1.03 -1.58", "S -3.37 1.92 1.64", "S -3.23 1.89 -1.42", "Ta -1.74 -2.85 -0.10", "S 0.00 -3.82 1.47", "S -0.05 -3.88 -1.69"]}, "run_times": ["relaxation with rev-vdW-DF2 in our DFT code (3 atoms): 9 s on 8 vCPUs (AMD EPYC).", "starting structures, relaxed by the learned potential PET-MAD-S 1.6 (47 atoms): 48 s on 4 vCPUs (AMD EPYC).", "rev-vdW-DF2 relaxations in our DFT code, with searches for lower electronic states, 27 runs (47 to 48 atoms): 83 to 308 s each on 16 vCPUs (AMD EPYC, Intel Xeon).", "a search for resting places and paths, by the learned potential PET-MAD-S 1.6 (48 atoms): 602 s on 8 vCPUs (AMD EPYC).", "rev-vdW-DF2 climbing elastic band in our DFT code, with a search for lower electronic states at its top, 2 runs (48 atoms): 462 to 545 s each on 16 vCPUs (AMD EPYC).", "single points in our DFT code, with searches for lower electronic states, by rev-vdW-DF2, r²SCAN+rVV10, RPBE, 5 runs (1 to 48 atoms): 34 to 2,105 s each on 16 vCPUs (AMD EPYC).", "single points in our DFT code, with searches for lower electronic states, by rev-vdW-DF2 (47 atoms): 137 s on 16 vCPUs (AMD EPYC).", "rev-vdW-DF2 relaxation of the solid metal in our DFT code (1 atoms): 13 s on 8 vCPUs (AMD EPYC)."]}